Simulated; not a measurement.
{"formula": "Eu", "space_group": "Im-3m", "property": "the elastic constants, and the bulk, shear and Young's moduli", "method": {"name": "small strains, starting from the crystal as relaxed in rev-vdW-DF2", "program": "VASP 6.6.1", "run_in": "rev-vdW-DF2", "as_run": ["VASP strained the relaxed crystal, in rev-vdW-DF2."], "in_general": "The cell is strained slightly along each independent direction, its atoms are relaxed, and the elastic constants are read from the stresses, in the ground state's own method and magnetic order. The moduli are Hill's means for a dense polycrystal at 0 K. They say how a perfect crystal gives at first, and nothing of when it yields or breaks. Our DFT code, VASP or ABINIT gives the forces and stresses, and our own scripts fit the constants to them. Outside our DFT code they also relax the atoms, and they correct VASP's stress for its cutoff."}, "notes": ["VASP strained the relaxed crystal, in rev-vdW-DF2."], "caution": "Some of these results are doubtful; see the notes after them.", "values": {"bulk_modulus_in_GPa": 16, "shear_modulus_in_GPa": 10, "Young's_modulus_in_GPa": 24}, "structure": {"cell": {"a": 4.275}, "sites": [["Eu", "2a", 0, 0, 0]], "relaxed_in": "rev-vdW-DF2", "starting_structure": "a measured one from the Crystallography Open Database"}, "notes_on_the_results": {"notes": ["Elastic constants in GPa (atoms relaxed under strains of about 2%, averaged over magnetic domains): C₁₁ = 20.5, C₁₂ = 14.1, C₄₄ = 19.4.", "A polycrystal, by Hill's mean: bulk modulus 16.2 GPa, shear modulus 9.7 GPa, Young's modulus 24.2 GPa, Poisson's ratio 0.25. The crystal is so anisotropic that the mean is only a rough guide, since Reuss's and Voigt's bounds put the shear modulus between 6.4 and 12.9 GPa."]}, "run_times": {"this_calculation": ["The learned potential PET-OMat, finite-difference Hessian to precondition DFT's relaxation, 7 runs (4 atoms): 8 to 10 s each on 4 vCPUs (AMD EPYC), summing to 62 s.", "VASP, rev-vdW-DF2 relaxation in a fixed cell for the elastic constants, 7 runs (4 atoms, 2,400 k-points, spin-polarised): from 33 min (2 steps) to 1.9 h (4 steps) on 16 vCPUs, summing to 8.5 h.", "Together these used 136 vCPU-hours."]}}